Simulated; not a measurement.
{"formula": "Co2Ir", "space_group": "Cmcm", "property": "relaxed structure and formation energy", "method": {"name": "r²SCAN", "program": "dft", "known_error": "On magnetic metals in our tests, it missed measured formation enthalpies by 0.08 eV per atom and volumes by 2% on average. Its competing phases and elements may have used any of our builds. Put on one zero, their energies agreed within 0.13 meV per atom in nine of ten, but about one magnetic run in fifty ended in another state."}, "notes": ["A learned potential took the relaxation's first steps, and DFT finished it. No distortion of lower symmetry was looked for, except any that an order of spins or orbitals brings, so the crystal may be unstable against one.", "The values with spin–orbit coupling rest on a further run, with no atom moved and the spins started along c. All the others leave it out.", "The hull is built from a list of measured and predicted phases of these elements, in the same method. Most of those were relaxed by a learned potential and then loosely by DFT, which in a few left the potential's cell as it was.", "In our tests the cohesive energies of 22 transition metals missed by 0.4 eV per atom on average, and a compound carries its elements' errors in proportion.", "The states at the Fermi level are averaged over about 0.1 eV.", "A label such as Co1 counts that element's sites, in the structure's order.", "The formation energy is relative to ferromagnetic fcc Co (lower in r²SCAN than its usual form) and fcc Ir.", "r²SCAN puts the magnetic metals Cr, Fe and Co too low in energy beside many of their compounds, so one that has been made can seem unstable, most of all where that element is among its competing phases. In our tests, the formation energies of CoSb, Co₂P, Zr₂Co, HfCo₂, FeGe, FeSi and Cr₃Si lay about 0.1 to 0.2 eV per atom above measured ones, but those of Pt's alloys with Cr or Fe (CrPt₃, FePt, FePt₃ and Fe₃Pt) lay about as far below.", "The magnetic orders were compared without spin–orbit coupling, which is strong on Ir, and can change which is lowest.", "r²SCAN can give a metal moments that are too large, or that the real one lacks, and can choose the wrong order."], "caution": "Some of these results are doubtful; see the notes after them.", "values": {"formation_energy_eV_per_atom": 0.037, "energy_above_hull_meV_per_atom": 37, "cohesive_energy_eV_per_atom": 5.49, "band_gap_eV": 0.0, "states_at_fermi_level_per_eV_per_atom": 0.86, "unenhanced_sommerfeld_coefficient_mJ_per_K2_per_mol_of_atoms": 2.03, "density_g_per_cm3": 14.1, "volume_Å3_per_atom": 12.17, "magnetic_order": "ferromagnetic", "kind_of_order_is_decided_in_this_method": true, "net_moment_μB_per_formula_unit": 4.57, "formation_energy_with_spin_orbit_eV_per_atom": 0.031, "band_gap_with_spin_orbit_eV": 0.0, "states_at_fermi_level_with_spin_orbit_per_eV_per_atom": 0.87, "dimensions_of_bonding": 3, "is_polar": false, "nearest_neighbours_Å": {"Co–Co": 2.55, "Co–Ir": 2.56}, "neighbours": {"Co1": "6 Co (2 at 2.55, 2 at 2.60 and 2 at 2.64 Å) and 6 Ir (4 at 2.56 and 2 at 2.60 Å) [anticuboctahedron]", "Co2": "8 Co (2 at 2.55, 4 at 2.57 and 2 at 2.64 Å) and 4 Ir (2 at 2.56 and 2 at 2.59 Å) [anticuboctahedron]", "Ir": "10 Co (6 at 2.56, 2 at 2.59 and 2 at 2.60 Å) and 2 Ir at 2.64 Å [anticuboctahedron]"}, "lowest_mixture_of_other_formulas": [{"formula": "Co", "share_of_atoms": 0.667}, {"formula": "Ir", "share_of_atoms": 0.333}], "energy_above_that_mixture_meV_per_atom": 37}, "structure": {"cell": {"a": 2.642, "b": 13.292, "c": 4.16}, "sites": [["Co", "4c", 0, 0.0586, 0.25], ["Co", "4c", 0, 0.7224, 0.25], ["Ir", "4c", 0, 0.3897, 0.25]], "relaxed_in": "r²SCAN", "before_relaxation": {"source": "a calculated one from the Alexandria database", "space_group": "Cmcm", "cell": {"a": 2.643, "b": 13.386, "c": 4.164}, "sites": [["Co", "4c", 0, 0.0586, 0.25], ["Co", "4c", 0, 0.723, 0.25], ["Ir", "4c", 0, 0.39, 0.25]]}}, "notes_on_the_results": {"notes": ["Another structure of this formula, one from Alexandria in space group Cm, lies 16 meV per atom below the crystal. That structure has a formation energy of 0.022 eV per atom and 12.2 Å³ per atom, and is listed with 6 atoms in its primitive cell. On its own mesh of k-points, that structure's gap is zero in r²SCAN."]}, "run_times": {"relaxation_and_ground_state": ["The learned potential PET-OMat, first guess at the structure, which DFT may not use (6 atoms): 12 s on 4 vCPUs (AMD EPYC).", "r²SCAN single point, 14 runs (6 atoms): from 9 s (120 k-points, spin-polarised) to 49 s (630 k-points, spin-polarised, light settings) on 4 vCPUs (AMD EPYC), summing to 5.7 min.", "r²SCAN single point, 23 runs (12 atoms, spin-polarised): from 9 s (375 k-points, light settings) to 31 s (400 k-points, light settings) on 16 vCPUs, summing to 6.9 min.", "r²SCAN relaxation, 4 runs (spin-polarised): from 17 s (6 atoms, 560 k-points, 6 steps) to 50 s (12 atoms, 240 k-points, 7 steps) on 16 vCPUs, summing to 1.8 min.", "r²SCAN single point (6 atoms, 630 k-points, spin-polarised, light settings): 42 s on 4 vCPUs (AMD EPYC).", "r²SCAN single point, 4 runs (12 atoms, spin-polarised, light settings): from 19 s (432 k-points) to 27 s (375 k-points) on 16 vCPUs (AMD EPYC), summing to 91 s.", "r²SCAN single point with band energies (6 atoms, 1,260 k-points, bands at 485 k-points, spin-polarised): 18 s on 16 vCPUs (AMD EPYC).", "r²SCAN single point with density of states (6 atoms, 288 k-points, 2,304-point k-mesh for the density of states, spin-polarised): 13 s on 16 vCPUs (AMD EPYC).", "r²SCAN+SOC single point with density of states (6 atoms, 288 k-points, 2,304-point k-mesh for the density of states): 85 s on 16 vCPUs (AMD EPYC).", "Together these used 3.7 vCPU-hours."]}}